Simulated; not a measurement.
{"formula": "YAsO4", "space_group": "P2_1/c", "property": "effective masses", "method": {"name": "r²SCAN without spin–orbit coupling or phonons, as the bare bands' conductivity masses, averaged over each edge's carriers at 300 K", "program": "The DFT code and BoltzTraP2 26.3.1", "known_error": "We have no test on bands as narrow as its holes', whose masses depend strongly on the functional, and whose real carriers often hop as small polarons, while in our tests the electrons' masses of 12 semiconductors were 8% off HSE06's."}, "notes": ["A carrier's mass is the harmonic mean over directions.", "The distance to the next band is the least at one k-point, among the states within 0.1 eV of the edge.", "Coordinates of k are in the reciprocal axes of the conventional cell.", "The remaining notes are on the crystal's structure and ground state.", "The gap in r²SCAN is typically 20 to 30% too narrow, by our tests."], "caution": "The crystal's structure or ground state is in some doubt; see the notes after the results.", "values": {"electron_mass_mₑ": 0.51, "electron_masses_by_direction_mₑ": {"at 10° from the normal to the bc plane": 0.48, "along b": 0.51, "at 10° from c": 0.54}, "electron_density_of_states_mass_mₑ": 0.5, "effective_density_of_conduction_states_at_300_K_per_cm3": 8.8e+18, "conduction_bottom_at": "Γ", "distance_to_the_next_conduction_band_eV": 0.86, "hole_mass_mₑ": 12, "hole_masses_by_direction_mₑ": {"along b": 7.3, "at 7° from the normal to the ab plane": 15, "at 7° from a": 19}, "hole_density_of_states_mass_mₑ": 14, "effective_density_of_valence_states_at_300_K_per_cm3": 1.3e+21, "valence_top_at": "near k = (0.34, 0, 0.24)", "distance_to_the_next_valence_band_eV": 0.0}, "structure": {"cell": {"a": 6.625, "b": 6.94, "c": 8.077, "beta": 126.98}, "sites": [["Y", "4e", 0.1926, 0.1451, 0.2779], ["As", "4e", 0.3113, 0.6592, 0.199], ["O", "4e", 0.1138, 0.6501, 0.6017], ["O", "4e", 0.1611, 0.0067, 0.7416], ["O", "4e", 0.3561, 0.602, 0.0197], ["O", "4e", 0.3848, 0.2107, 0.1072]], "relaxed_in": "r²SCAN", "starting_structure": "a guess, made by putting other elements into another crystal's structure, and relaxing or resizing it with learned potentials"}, "ground_state": {"method": "r²SCAN", "program": "dft", "energy_above_hull_meV_per_atom": 54, "magnetic_order": "none"}, "notes_on_the_results": {"notes": ["The remaining notes are on the crystal's structure and ground state.", "The crystal lies 54 meV per atom above another structure of this formula, one from the Materials Project in space group I4_1/amd."]}, "run_times": {"this_property": ["r²SCAN single point with band energies, 5 runs (24 atoms, 36 k-points): from 11 s (bands at 62 k-points) to 24 s (bands at 320 k-points) on 16 vCPUs (AMD EPYC), summing to 1.7 min.", "r²SCAN single point with band energies, 2 runs (24 atoms, 36 k-points): 12 s (bands at 1 k-point) and 16 s (bands at 5 k-points) on 4 vCPUs (AMD EPYC).", "BoltzTraP2, band interpolation and Boltzmann transport (24 atoms, 8 bands, 583 irreducible k-points): 23 s on 4 vCPUs (Intel Xeon).", "Together these used 30 vCPU-minutes."]}}